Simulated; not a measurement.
{"formula": "BaNi2Sn", "space_group": "R-3m", "property": "Bader charges", "method": {"name": "r²SCAN, with Bader's analysis of the density", "program": "our DFT code", "known_error": "In our tests on over 100 crystals, our DFT code's and VASP's mean charges of an element differed by 0.01 e in the median, and by about 0.3 e at most, in perchlorates, where our DFT code's match a calculation with all the electrons."}, "notes": ["A Bader charge is not an oxidation state: in a salt it's usually smaller, and in an alloy it also counts how the atoms share the space.", "Our own script averages the atoms' charges, and gives any maximum of the density on a bond between two like atoms of a non-metal or metalloid to those atoms.", "Electrons between the atoms, as in an electride, count as an atom's unless the density has a maximum there.", "The values leave out spin–orbit coupling."], "values": {"mean_charges_e": {"Ba": 1.21, "Ni": -0.47, "Sn": -0.26}, "mean_basin_volumes_Å3": {"Ba": 29.5, "Ni": 18.2, "Sn": 27.0}}, "structure": {"cell": {"a": 4.387, "c": 16.726}, "sites": [["Ba", "3a", 0, 0, 0], ["Ni", "6c", 0, 0, 0.1847], ["Sn", "3b", 0, 0, 0.5]], "relaxed_in": "r²SCAN", "starting_structure": "a calculated one from the Alexandria database"}, "ground_state": {"method": "r²SCAN", "program": "our DFT code", "energy_above_hull_meV_per_atom": 122, "magnetic_order": "none"}, "run_times": {"this_property": ["Our DFT code, r²SCAN single point with Bader charges (4 atoms, 2,560 k-points): 25 s on 4 vCPUs (AMD EPYC)."]}}